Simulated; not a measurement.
{"formula": "TaRuAs", "space_group": "F-43m", "property": "point defect", "of": {"defect": "Si on As's site"}, "method": {"name": "r²SCAN supercell at one k-point, searched from several starting structures in PBEsol, corrected for its size, and set against HSE06's band edges", "program": "VASP 6.6.1, with our DFT code for the band edges and the permittivity, and pydefect 0.10.1 for the correction", "known_error": "Twenty-four acceptors' levels were 0.26 eV from measured ones on average, and mostly too deep; formation energies were 0.5 eV off for Schottky and Frenkel pairs, nearly all in halides, and a like calculation of neutral oxygen vacancies was 0.8 eV off."}, "notes": ["Charges from +1 to −1 were calculated, in a supercell of 48 atoms whose images lie 10.3 Å apart. There, at one mean-value k-point, away from Γ, VASP relaxed eight defect structures with PBEsol, and then, with r²SCAN, the best at each charge that the defect held. A relaxation stops, often at its first step in the second functional, once it is predicted to gain under 4 meV more in the first or 8 meV in the second, and that gain is counted. One that runs out of steps may have up to 50 meV left. The size correction (after Kumagai and Oba) uses a static permittivity of 29.", "This method can miss carriers that trap themselves on low-spin Co in its oxides, so it may miss one on Ru here, and a shallow level may in truth be deep.", "Only the nearest neighbours are listed, so longer bonds may be left out."], "values": {"host_band_gap_eV": 1.33, "stable_charges": [0, -1], "transition_levels": [{"charges": "0/-1", "above_valence_band_eV": 0.01, "below_conduction_band_eV": 1.32, "kind": "shallow acceptor"}], "formation_energy_with_fermi_level_at_valence_band_top_eV": {"0": 1.28, "-1": 1.29}, "formation_energy_with_fermi_level_in_mid_gap_eV": 0.63, "growth_for_these_energies": {"favours_the_defect": "most", "chemical_potentials_from_elements_at_0_K_eV": {"Si": -1.09, "As": -0.53}, "in_equilibrium_with": ["solid TaRuSi (structure by analogy)"]}}, "structure": {"cell": {"a": 5.934}, "sites": [["Ta", "4a", 0, 0, 0], ["Ru", "4c", 0.25, 0.25, 0.25], ["As", "4b", 0.5, 0.5, 0.5]], "relaxed_in": "r²SCAN", "starting_structure": "a calculated one from the Alexandria database"}, "ground_state": {"method": "r²SCAN", "program": "our DFT code", "energy_above_hull_meV_per_atom": 0, "magnetic_order": "none"}, "notes_on_the_results": {"notes": ["Aligned by the mean electrostatic potential, HSE06's valence-band top lies 0.28 eV below r²SCAN's, and its conduction-band bottom 0.18 eV above r²SCAN's, whose gap is 0.87 eV with the supercell's settings. These values leave out spin–orbit coupling, which narrows the ground state's gap by 0.02 eV. Unless it is said below, a deep level stays put while those edges move, so its depth changes by that edge's shift.", "The level (0/−1) is shallow: no deeper state of its hole was found by a search that began in PBEsol, and a hydrogen-like model with a calculated band mass of 0.68 free-electron masses binds it by roughly 0.011 eV.", "At a charge of −1, it has 4 Ru at 2.56 Å and 6 Ta at 2.94 Å, where As had 4 Ru at 2.57 Å and 6 Ta at 2.97 Å.", "With the Fermi level less than 0.04 eV below the conduction-band bottom its energy is below zero, so it would form until it had pushed the Fermi level back.", "The remaining notes are on the crystal's structure and ground state.", "At its size, the gap in r²SCAN is typically 20 to 40% too narrow, by our tests, and can be under half the real one."]}, "run_times": {"this_property": ["Our DFT code, r²SCAN single point (3 atoms, 6×6×6 k-mesh): 5 s on 4 vCPUs (Intel Xeon).", "Our DFT code, HSE06 single point with band energies (3 atoms, 7×7×7 k-mesh, bands at 4 k-points): 38 s on 16 vCPUs (AMD EPYC).", "Our DFT code, r²SCAN single point with band energies (3 atoms, 7×7×7 k-mesh, bands at 4 k-points): 4 s on 4 vCPUs (AMD EPYC).", "Our DFT code, r²SCAN DFPT Γ-point phonons, permittivity and Born charges with their ground state (3 atoms, 432 k-points, further k-points of its own for the field's response): 23 s on 4 vCPUs (AMD EPYC).", "pydefect, finite-size charge corrections, 7 runs: 2 to 3 s each on 4 vCPUs (AMD EPYC), summing to 19 s.", "Its runs, timed or not, include those on the perfect crystal, and any on an element, but not those behind its hull of competing phases."]}}